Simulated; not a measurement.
{"material": "Fm-3m Ir(111) on Pm-3n V₃Sn(111)", "family": "joints between two conductors", "design": {"substrate": "V3Sn", "film": "Ir", "fit": 1}, "method": "One abrupt interface between two stoichiometric slabs in vacuum, at 0 K, with the film strained to the substrate. Indices are on the axes of each space group's standard setting. Each crystal was relaxed beforehand in r²SCAN+rVV10 in VASP. The learned potential PET-MAD ranked its faces and endings, and with D3 chose the arrangement, and but for magnetic metals and some other magnets set the film's thinning and inner displacements and each slab's far face, which DFT holds as they are. r²SCAN+rVV10 in our DFT code (PAW, 480 eV, dipole correction) relaxed up to 6 Å on each side of the interface, and the same atoms of each slab alone, for up to three pairs of endings. The values are those of the pair with the highest work of separation less the cost of its two cuts, which is the potential's less what the bare slabs gain in DFT.", "check_against_measurements": {"summary": "The works were compared with published values for 30 pairs. The 6 pairs of solid elements, whose values rest on estimated surface energies, were 0.27 J/m² off (root mean square), but the 24 of a metal on a carbide, nitride or boride, mostly measured as liquid drops and then raised by 28% (the median by which the solid metals' calculated surface energies exceed their liquids' measured surface tensions), were 1.3 J/m² too high on average, and their differences hardly beat predicting none (1.15 against 1.26 J/m²). The work functions of 41 faces, nearly all of elements, were 0.31 eV off, and 0.11 eV too low on average. Works between other compounds, and the distance, are unchecked. About a fifth of the library was added after this comparison: most of its magnets, ordered alloys and semimetals, every crystal of over 24 atoms, and those with Pr, Nd or a noble gas.", "properties": {"work of separation": {"bar": "missed, with an error in a change of 1.18 J/m², against a bar of 0.45 and 1.44 for predicting no change", "least_change_taken_as_resolved": "1.45 J/m²"}, "contact potential": {"bar": "missed, with an error in a change of 0.41 eV, against a bar of 0.30 and 0.82 for predicting no change", "least_change_taken_as_resolved": "0.45 eV"}}}, "warnings": ["Nothing tests how far the two crystals would react in time, or whether this interface could be grown. Other faces, endings or oxygen contents can give very different values."], "caution": "Some of these results are doubtful; see the notes after them.", "substrate": {"formula": "V3Sn", "space_group": "Pm-3n", "lattice_lengths_A": [4.928, 4.928, 4.928], "face": "(111)", "cells_in_the_ending": 1, "outer_planes_before_relaxing": "V₃, Sn at 0.7 Å, V₃ at 1.4 Å, Sn at 2.1 Å", "on_the_relaxed_bare_face": "each element's outermost atom lies at a depth of 0.0 Å for V and 0.3 Å for Sn", "bare_work_function_eV": 4.03}, "film": {"formula": "Ir", "space_group": "Fm-3m", "lattice_lengths_A": [3.833, 3.833, 3.833], "face": "(111)", "cells_in_the_ending": 1, "outer_planes_before_relaxing": "Ir, Ir at 2.2 Å", "note": "The lattice lengths are the unstrained crystal's, and the bare levels the strained film's.", "bare_work_function_eV": 5.64}, "fit": "7 cells of Ir(111) on 1 of V₃Sn(111), with [12-3] along [10-1], in 42.1 Å² and 78 atoms; the film is strained by −2.8% and −2.8% in the plane and +1.6% along its normal", "values": {"work_of_separation_J_per_m2": 5.55, "shortest_distance_across_A": 2.42, "contact_potential_eV": 1.61}, "standard_errors": {}, "definitions": {"work_of_separation_J_per_m2": "The energy to part the interface into two relaxed slabs, with the film still strained.", "shortest_distance_across_A": "The shortest distance between an atom of the substrate and one of the film.", "contact_potential_eV": "The film's work function less the substrate's, on the bare faces that join."}, "search": ["the learned potential PET-MAD, with D3's dispersion, relaxed 64 placings of 2 pairs of endings, and has a work of separation of 6.11 J/m² for this one", "V₃Sn ends, before relaxing and in one cell of its face, in V₃, Sn at 0.7 Å, V₃ at 1.4 Å, Sn at 2.1 Å"], "other_endings": ["in the same DFT with V₃Sn ending in Sn, V₃ at 0.7 Å, Sn at 1.4 Å, V₃ at 2.1 Å, which ranks 1.25 J/m² behind: contact potential +1.26 eV and work of separation 4.36 J/m², with a bare work function of 4.38 eV for V₃Sn and Ir–V nearest across (its joined cell's furthest atom, of Ir, moved 0.72 Å)"], "bonding": "shortest distance across 2.42 Å (Ir–V, the film's atom first); contacts within 1.17 times their covalent radii and 0.7 Å of both atoms' shortest: Ir–V 35.7 per nm² at 2.42–2.93 Å, Ir–Sn 7.1 per nm² at 2.89–2.90 Å", "structure": {"cell_A": [[6.969, 0.0, 0.0], [-3.484, 6.035, 0.0], [0.0, 0.0, 38.4]], "symbols": "Sn V V V Sn V V V Sn V V V Sn V V V Sn V V V Sn V V V Sn V V V Sn V V V Sn V V V Ir Ir Ir Ir Ir Ir Ir Ir Ir Ir Ir Ir Ir Ir Ir Ir Ir Ir Ir Ir Ir Ir Ir Ir Ir Ir Ir Ir Ir Ir Ir Ir Ir Ir Ir Ir Ir Ir Ir Ir Ir Ir", "substrate_atoms": 36, "positions_from_the_learned_potential_A": [[6.96, 0.0, 6.68], [4.28, 3.43, 7.7], [1.84, 1.98, 7.7], [4.31, 0.6, 7.71], [-0.0, 4.02, 8.08], [2.7, 4.45, 8.86], [1.76, 0.11, 8.86], [5.99, 1.47, 8.87], [3.48, 2.01, 9.85], [0.88, 5.49, 10.29], [-1.71, 4.05, 10.3], [0.82, 2.53, 10.3], [3.48, 6.03, 11.01], [2.59, 0.45, 11.81], [5.29, 2.02, 11.81], [2.58, 3.57, 11.81], [0.0, 4.02, 12.45], [0.87, 1.51, 13.16], [5.23, 0.0, 13.16], [-2.61, 4.53, 13.16], [3.49, 2.01, 13.88], [-0.89, 2.46, 14.51], [1.8, 4.03, 14.51], [-0.9, 5.58, 14.51], [-3.48, 6.03, 15.29], [4.31, 3.54, 16.02], [1.76, 1.96, 16.02], [4.39, 0.54, 16.02], [0.0, 4.02, 16.48], [2.59, 4.56, 17.48], [-1.76, 6.0, 17.48], [-0.82, 1.51, 17.48], [3.49, 2.01, 18.16], [0.73, 5.51, 18.56], [-1.65, 3.91, 18.56], [0.93, 2.66, 18.56], [2.49, 3.17, 31.72], [2.99, 4.6, 29.51], [3.98, 3.45, 27.28], [2.49, 3.17, 25.03], [3.0, 4.62, 22.81], [3.93, 3.49, 20.57], [0.5, 1.44, 31.72], [1.0, 2.88, 29.51], [1.99, 1.73, 27.28], [0.5, 1.44, 25.04], [0.99, 2.86, 22.77], [1.99, 1.66, 20.57], [0.0, 4.03, 31.72], [0.5, 5.47, 29.51], [1.49, 4.32, 27.28], [0.0, 4.03, 25.0], [0.52, 5.46, 22.77], [1.54, 4.34, 20.52], [1.99, 5.75, 31.72], [5.98, 1.16, 29.51], [0.0, 0.0, 27.28], [1.99, 5.75, 25.04], [5.98, 1.14, 22.81], [0.0, 0.01, 19.38], [4.98, 2.31, 31.72], [-1.49, 3.74, 29.51], [-0.5, 2.59, 27.28], [4.98, 2.3, 25.03], [-1.5, 3.75, 22.77], [-0.5, 2.54, 20.52], [-2.49, 4.89, 31.72], [1.5, 0.29, 29.51], [-1.0, 5.18, 27.28], [-2.48, 4.89, 25.04], [1.48, 0.29, 22.81], [-1.03, 5.21, 20.52], [2.99, 0.58, 31.72], [3.49, 2.02, 29.51], [4.48, 0.87, 27.28], [2.99, 0.58, 25.03], [3.49, 2.02, 22.82], [4.54, 0.9, 20.57]], "relaxed_positions_A": [[6.96, 0.0, 6.68], [4.28, 3.43, 7.7], [1.84, 1.98, 7.7], [4.31, 0.6, 7.71], [-0.0, 4.02, 8.08], [2.7, 4.45, 8.86], [1.76, 0.11, 8.86], [5.99, 1.47, 8.87], [3.48, 2.01, 9.85], [0.88, 5.49, 10.29], [-1.71, 4.05, 10.3], [0.82, 2.53, 10.3], [3.48, 6.03, 11.01], [2.59, 0.45, 11.81], [5.29, 2.02, 11.81], [2.58, 3.57, 11.81], [0.0, 4.02, 12.45], [0.87, 1.51, 13.16], [5.23, 0.0, 13.16], [-2.61, 4.53, 13.16], [3.48, 2.01, 13.87], [-0.9, 2.46, 14.53], [1.8, 4.03, 14.53], [-0.9, 5.58, 14.53], [-3.48, 6.04, 15.29], [4.32, 3.53, 16.02], [1.75, 1.98, 16.02], [4.38, 0.53, 16.02], [-0.0, 4.03, 16.5], [2.58, 4.57, 17.48], [-1.76, 5.99, 17.49], [-0.83, 1.52, 17.49], [3.48, 2.01, 18.17], [0.71, 5.48, 18.62], [-1.62, 3.91, 18.62], [0.91, 2.68, 18.62], [2.49, 3.16, 31.78], [2.99, 4.6, 29.57], [3.98, 3.45, 27.34], [2.48, 3.16, 25.09], [3.0, 4.61, 22.87], [3.94, 3.48, 20.63], [0.5, 1.44, 31.78], [1.0, 2.88, 29.57], [1.99, 1.73, 27.34], [0.49, 1.44, 25.11], [0.99, 2.87, 22.84], [1.99, 1.67, 20.63], [-0.0, 4.03, 31.78], [0.5, 5.46, 29.57], [1.49, 4.31, 27.34], [-0.0, 4.03, 25.07], [0.51, 5.46, 22.84], [1.55, 4.34, 20.58], [1.99, 5.75, 31.78], [5.97, 1.15, 29.57], [-0.0, 0.0, 27.34], [1.99, 5.75, 25.1], [5.98, 1.13, 22.87], [-0.0, -0.0, 19.37], [4.98, 2.3, 31.78], [-1.49, 3.74, 29.57], [-0.5, 2.59, 27.34], [4.98, 2.3, 25.09], [-1.5, 3.75, 22.84], [-0.5, 2.53, 20.58], [-2.49, 4.89, 31.78], [1.49, 0.29, 29.57], [-1.0, 5.17, 27.34], [-2.49, 4.89, 25.1], [1.48, 0.29, 22.87], [-1.04, 5.21, 20.58], [2.99, 0.58, 31.78], [3.48, 2.01, 29.57], [4.48, 0.86, 27.34], [2.99, 0.58, 25.09], [3.48, 2.01, 22.87], [4.53, 0.89, 20.62]], "largest_force_eV_per_A": 0.048}, "notes_on_the_results": {"warnings": ["The joined cell has rearranged, moving an atom of Ir in Ir by 1.2 Å, and another search could end elsewhere."]}, "run_times": ["structure search with the learned potential PET-MAD and D3 (78 atoms): 187 s on 16 vCPUs (AMD EPYC).", "r²SCAN+rVV10 relaxation of a slab in our DFT code, 5 runs (36 to 78 atoms): 95 to 528 s each on 16 vCPUs (AMD EPYC, Intel Xeon).", "r²SCAN+rVV10 single point of a slab in our DFT code, 5 runs (36 to 78 atoms): 41 to 226 s each on 16 vCPUs (AMD EPYC)."]}